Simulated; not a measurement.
{"subject": "A step of wet etching: the Si–N bond of Si(CH₃)₃–NHSiH₃, attacked in water by H₃PO₄ with H₃O⁺, with 3 further water molecules", "context": "The cluster is a free molecule that stands for one site of SiCN, with no lattice to hold it. The etchant is met in hot phosphoric acid. Clusters and etchants are crossed systematically, so this needn't be a workable etch, and one step's rate isn't a film's etch rate.", "cluster_smiles": "C[Si:1](C)(C)[NH:2][SiH3]", "etchant_smiles": "[OH:3]P(O)(O)=O.[OH3+]", "numbered_atoms": "1 is the centre, 2 leaves it, and 3 or an atom like it attacks. Protons on N, O, S and halogens are free to move, so the names are of the starting forms.", "total_charge": 1, "method": {"search": "A learned potential (OrbMol-v2), with a correction for the solvent that we fitted to DFT, searched at random for the complexes, intermediates and saddles, with protons passing directly or by way of the other molecules. It kept only paths on which the named etchant breaks the named bond, though a water may bind the centre too, and which leave the cluster's other bonds whole. So an attack by another of the molecules, on another bond or on a capping group may be faster. Most of that search ran on a quicker network that we taught to copy the potential, which then refined the lowest. All structures are closed shells, so no path by way of radicals, or of the solid's own electrons and holes, was searched.", "structures_and_vibrations": "B3LYP-D4 in PySCF, in a C-PCM continuum of water with SMD's radii (but at least 2 Å for metals), then converged the lowest candidates, followed each saddle downhill to both its ends by relaxations in short steps, and gave the vibrations, by differences of its forces. Its basis is def2-SVP on H to F, and def2-TZVP on heavier atoms without the main groups' f functions, with diffuse functions on N, chalcogens and halogens. Every structure, vibration and energy here is from DFT or beyond. ", "energies": "Final energies are single points by PySCF, in the def2-TZVPD basis with density fitting, in SMD's continuum of water at 25 °C, with SMD18's radii for Br and I and at least 2 Å for each metal. Elements past Kr have def2's scalar-relativistic core potentials, and there is no other relativity, no spin–orbit coupling and no counterpoise correction. The second continuum is C-PCM, with 1.2 times the van der Waals radii (1.32 Å for H, and at least 2.4 Å for metals) and no surface tensions. The values in a vacuum are on the same structures. There most ions with two or more negative charges don't bind their last electrons, which only the basis holds in. CCSD(T) is a composite estimate of its basis limit in a vacuum, with ωB97M-V's solvation energy added: Hartree–Fock in quadruple zeta, MP2's correlation extrapolated from triple and quadruple zeta (both by PySCF), and Psi4's DLPNO-CCSD(T) less its local MP2 in triple zeta, with its normal cut-offs, but for a tight one on pairs and looser ones on triples. The bases are jun-cc-pV(n+d)Z for H, B to F and Al to Cl, cc-pwCVnZ for the d block, and aug-cc-pwCVnZ less its highest diffuse shell for the heavier p block, with core potentials from Cu on. The d block's outer cores and the heavier p block's d shells are correlated, and other cores are frozen. On 14 small reactions of ours, the local approximation was 0.014 eV (0.6% of their mean size) from canonical CCSD(T) on average, and at most 0.04 eV (3%), and bound every complex a little too weakly.", "charges_and_bond_orders": "Charges, Wiberg's bond orders (both in intrinsic atomic orbitals) and frontier levels are ωB97M-V's in SMD. Atoms are numbered by their lines in that point's own structure, and angles are in degrees.", "free_energies": "A free energy adds to each method's energy the zero-point and thermal terms of a rigid rotor and harmonic oscillator, with Grimme's free-rotor entropy for soft modes, at 1 mol/L. Each state is the lowest arrangement that was found for it, with no symmetry number or entropy of conformers, so values are for one bond. Changes of conformer and of hydrogen bonds, the moves of protons away from an intermediate's centre or within the reactants' and products' complexes, and a metal's uptake of water are all taken to be fast.", "barriers_and_rates": "The barrier is the largest rise in free energy along the path, from the separate reactants, their complex, or any intermediate that is reached before that rise's top. B3LYP-D4, with estimated thermal terms, judges which minima off the path are so reached. But where such a minimum seemed deep enough to raise the barrier, and its way in lay within about 30 kJ/mol of that top, ωB97M-V at 25 °C settles it for all methods. Every method's barrier is along the path that is lowest by ωB97M-V, which needn't be its own lowest. Rates are Eyring's, with no tunnelling or recrossing. The continuum is that of pure water at 25 °C at every temperature, which is a rough stand-in for a hot or concentrated bath, and its own entropy is counted in the energy. Bringing molecules together costs a gas's entropy here, so a barrier from the separate reactants probably grows too fast with temperature, by roughly 15 kJ/mol in 100 K, and these rates give no reliable activation energy."}, "known_errors": "These calculations missed their check against measurements, in every method. On 31 measured rates of molecules in water, ωB97M-V's barriers are 13 kJ/mol (17%) off on average, which is over a hundredfold in rate. It orders 49 of 53 clearly different pairs of molecules' rates rightly, but its differences are about as far off as the measured ones are large. Against 19 etch rates of Si, Ge and their compounds, each taken as one site's barrier, it's 27 kJ/mol (30%) off, and orders only 16 of 21 clear pairs rightly, so it doesn't predict selectivities. Its 22 activation energies are 30 kJ/mol (51%) too low on average. No molecule tested an oxidation, fluoride's attack on Si, or any bond of Si or Ge but Si–O, and nothing tested HfO₂, ZrO₂, a low-k film or any III–V compound but AlN. For Si–N bonds, ωB97M-V's barriers are 38 kJ/mol (40%) too low on average against six etch rates of silicon nitride, and they wrongly make it faster than silica in dilute HF. In our own tests, three new searches in place of the one, with an earlier and less thorough way of following them up, moved 102 barriers by 4 kJ/mol (6%) on average, 13 of them by over 10, and by at most 26. Converging and vibrating the structures again in a triple-zeta basis on every atom moved 21 smaller cases' barriers by 1.2 kJ/mol (1.4%) on average, and by at most 4. The forces leave out the grid's response. Adding it, on a finer grid, moved 34 structures' free energies by 0.3 kJ/mol on average (0.4% of a typical barrier), and by at most 3.", "separate_reactants": {"about": "The zero of every level is the cluster alone at 1 mol/L, and the etchant together with its waters at 1 mol/L, each in the continuum. That leaves out the coming together of H₃PO₄ and H₃O⁺ from a dilute bath, whose free energy is +10 kJ/mol by ωB97M-V at 1 mol/L, from three waters round each. The etchant's waters are arranged as in a further search, for forms with fewer hydrogen bonds, whose softer vibrations lower the free energy. ", "cluster": {"centre": "Si2", "centre's_charge": 1.53, "centre's_neighbours": [{"atoms": "Si2–N5", "group": "NH(Si), which leaves", "length_ang": 1.749, "bond_order": 0.78, "charge": -1.18, "hydrogen_bonds_accepted": 0}, {"atoms": "Si2–C1", "group": "CH₃", "length_ang": 1.871, "bond_order": 0.82, "charge": -0.91, "angle_from_the_leaving_atom": 110}, {"atoms": "Si2–C3", "group": "CH₃", "length_ang": 1.872, "bond_order": 0.82, "charge": -0.91, "angle_from_the_leaving_atom": 110}, {"atoms": "Si2–C4", "group": "CH₃", "length_ang": 1.87, "bond_order": 0.84, "charge": -0.91, "angle_from_the_leaving_atom": 107}], "highest_filled_eV": -9.234, "lowest_empty_eV": 1.017}, "etchant_with_its_waters": {"molecules": "H₄PO₄⁺ + 4 H₂O", "highest_filled_eV": -12.009, "imaginary_modes_counted_as_real_per_cm": ["22i"]}}, "mechanism": "direct: no adduct of the new group was found to lie on the path", "lowest_path_found": [{"point": "the reactants' complex", "molecules": "Si₂C₃H₁₄N⁺ + H₃PO₄ + 4 H₂O", "free_energy_at_25_C_kJ_per_mol": {"ωB97M-V": -1.6, "PBE0-D3(BJ)": -9.2, "r²SCAN-D4": -1.5, "LC-ωPBE-D3(BJ)": -3.7, "ωB97M-V in C-PCM": 7.3}, "energy_without_thermal_terms_by_ωB97M-V_kJ_per_mol": -90.7, "centre": "Si2", "centre's_charge": 1.51, "centre's_neighbours": [{"atoms": "Si2–N5", "group": "NH₂(Si), which leaves", "length_ang": 1.856, "bond_order": 0.6, "charge": -0.94, "hydrogen_bonds_accepted": 0}, {"atoms": "Si2–C1", "group": "CH₃", "length_ang": 1.855, "bond_order": 0.88, "charge": -0.9, "angle_from_the_leaving_atom": 106}, {"atoms": "Si2–C3", "group": "CH₃", "length_ang": 1.854, "bond_order": 0.88, "charge": -0.89, "angle_from_the_leaving_atom": 104}, {"atoms": "Si2–C4", "group": "CH₃", "length_ang": 1.855, "bond_order": 0.88, "charge": -0.9, "angle_from_the_leaving_atom": 105}]}, {"point": "saddle 1", "what": "Between the two ends of its descents, Si2–O11 forms, Si2–N5 breaks and H31 moves from O10 to O14.", "unstable_mode_per_cm": "64i", "that_mode_mostly_changes": ["Si2–N5"], "free_energy_at_25_C_kJ_per_mol": {"ωB97M-V": 24.4, "PBE0-D3(BJ)": 27.6, "r²SCAN-D4": 28.1, "LC-ωPBE-D3(BJ)": 28.6, "ωB97M-V in C-PCM": 36.2}, "energy_without_thermal_terms_by_ωB97M-V_kJ_per_mol": -62.2, "centre": "Si2", "centre's_charge": 1.5, "centre's_neighbours": [{"atoms": "Si2–N5", "group": "NH₂(Si), which leaves", "length_ang": 2.528, "bond_order": 0.17, "charge": -0.98, "hydrogen_bonds_accepted": 0}, {"atoms": "Si2–C1", "group": "CH₃", "length_ang": 1.867, "bond_order": 0.87, "charge": -0.88, "angle_from_the_leaving_atom": 82}, {"atoms": "Si2–C3", "group": "CH₃", "length_ang": 1.87, "bond_order": 0.87, "charge": -0.88, "angle_from_the_leaving_atom": 84}, {"atoms": "Si2–C4", "group": "CH₃", "length_ang": 1.871, "bond_order": 0.86, "charge": -0.88, "angle_from_the_leaving_atom": 83}, {"atoms": "Si2–O11", "group": "O(P)", "length_ang": 1.844, "bond_order": 0.48, "charge": -0.94, "hydrogen_bonds_accepted": 1, "angle_from_the_leaving_atom": 178}], "other_changing_bonds": [{"atoms": "O10–H31", "length_ang": 1.072, "bond_order": 0.57}, {"atoms": "O14–H31", "length_ang": 1.409, "bond_order": 0.26}]}, {"point": "the products' complex", "molecules": "SiC₃H₁₁PO₄ + SiH₆N⁺ + 4 H₂O", "free_energy_at_25_C_kJ_per_mol": {"ωB97M-V": -53.9, "PBE0-D3(BJ)": -58.5, "r²SCAN-D4": -55.1, "LC-ωPBE-D3(BJ)": -55.7, "ωB97M-V in C-PCM": -49.1}, "energy_without_thermal_terms_by_ωB97M-V_kJ_per_mol": -139.8, "centre": "Si2", "centre's_charge": 1.58, "centre's_neighbours": [{"atoms": "Si2–N5", "group": "NH₃(Si), which leaves", "length_ang": 4.588, "bond_order": 0, "charge": -0.79, "hydrogen_bonds_accepted": 0}, {"atoms": "Si2–C1", "group": "CH₃", "length_ang": 1.857, "bond_order": 0.85, "charge": -0.91}, {"atoms": "Si2–C3", "group": "CH₃", "length_ang": 1.855, "bond_order": 0.86, "charge": -0.9}, {"atoms": "Si2–C4", "group": "CH₃", "length_ang": 1.858, "bond_order": 0.85, "charge": -0.91}, {"atoms": "Si2–O11", "group": "O(P)", "length_ang": 1.709, "bond_order": 0.63, "charge": -0.95, "hydrogen_bonds_accepted": 0}]}], "barrier": {"at_25_C_kJ_per_mol": {"ωB97M-V": 26.0, "PBE0-D3(BJ)": 36.8, "r²SCAN-D4": 29.6, "LC-ωPBE-D3(BJ)": 32.3, "ωB97M-V in C-PCM": 36.2}, "range_over_the_methods_kJ_per_mol": 10.8, "that_range_as_percent_of_ωB97M-V's_barrier": 42, "by_ωB97M-V_it_runs": "from the reactants' complex to saddle 1", "its_parts_by_ωB97M-V_kJ_per_mol": {"energy_in_a_vacuum": 14.2, "the_continuum": 14.2, "zero_point_energy": -4.4, "thermal_enthalpy": -1.4, "minus_T_times_entropy": 3.2}, "the_same_rise_by_the_structures'_B3LYP-D4_kJ_per_mol": 49.1}, "rates": [{"celsius": 25, "barrier_by_ωB97M-V_kJ_per_mol": 26.0, "log10_of_the_rate_per_second_with_1_mol_per_L_of_etchant_with_its_parts_together": {"ωB97M-V": 8.2, "PBE0-D3(BJ)": 6.3, "r²SCAN-D4": 7.6, "LC-ωPBE-D3(BJ)": 7.1, "ωB97M-V in C-PCM": 6.4}}, {"celsius": 80, "barrier_by_ωB97M-V_kJ_per_mol": 37.3, "log10_of_the_rate_per_second_with_1_mol_per_L_of_etchant_with_its_parts_together": {"ωB97M-V": 7.4, "PBE0-D3(BJ)": 6.9, "r²SCAN-D4": 6.8, "LC-ωPBE-D3(BJ)": 6.7, "ωB97M-V in C-PCM": 5.6}}, {"celsius": 160, "barrier_by_ωB97M-V_kJ_per_mol": 55.8, "log10_of_the_rate_per_second_with_1_mol_per_L_of_etchant_with_its_parts_together": {"ωB97M-V": 6.2, "PBE0-D3(BJ)": 5.8, "r²SCAN-D4": 5.8, "LC-ωPBE-D3(BJ)": 5.7, "ωB97M-V in C-PCM": 4.8}}], "net_reaction": {"about": "That bond's reaction with the neutral reagent, between separate molecules in the continuum with no explicit water, each at 1 mol/L but for water, which is pure. Against eight measured equilibria, ωB97M-V's net reactions are 28 kJ/mol (109%) too favourable for the four in which HF replaces a borate's OH, and 6 (47%) off on average for the rest.", "smiles": "C[Si](C)(C)N[SiH3] + O=P(O)(O)O >> C[Si](C)(C)OP(=O)(O)O + N[SiH3]", "free_energy_at_25_C_kJ_per_mol": {"ωB97M-V": -49.4, "PBE0-D3(BJ)": -46.3, "r²SCAN-D4": -49.7, "LC-ωPBE-D3(BJ)": -48.3, "CCSD(T)": -48.2, "ωB97M-V in C-PCM": -50.7}, "energy_without_thermal_terms_by_ωB97M-V_kJ_per_mol": -53.8}, "starts_in_the_search": 10939, "series": ["Si–NHSiH₃, with NH₂ or CH₃ on the centre, in which what changes is the number of CH₃ groups on the centre", "Si(CH₃)₃–NHSiH₃ with each etchant"], "structures_ang": {"the separate cluster": ["C 1.220 1.126 -1.463", "Si 0.318 -0.114 -0.391", "C 1.239 -1.742 -0.429", "C -1.441 -0.344 -0.982", "N 0.229 0.483 1.251", "Si -1.137 0.736 2.265", "H 2.236 1.312 -1.075", "H 1.318 0.758 -2.498", "H 0.686 2.090 -1.490", "H 1.328 -2.123 -1.461", "H 2.259 -1.625 -0.025", "H 0.721 -2.505 0.175", "H -1.993 -1.062 -0.353", "H -1.440 -0.737 -2.013", "H -1.998 0.608 -0.987", "H 1.128 0.674 1.697", "H -2.109 1.698 1.678", "H -1.903 -0.513 2.536", "H -0.661 1.278 3.564"], "the reactants' complex": ["C -0.497 3.063 1.198", "Si 0.489 1.539 1.581", "C -0.498 0.201 2.403", "C 2.099 1.889 2.433", "N 0.963 0.822 -0.063", "Si 1.662 1.857 -1.379", "O -1.090 -0.592 -1.278", "P -1.013 -2.085 -1.207", "O -2.382 -2.815 -1.228", "O -0.275 -2.722 -2.441", "O -0.292 -2.582 0.103", "O 2.199 -1.738 0.165", "O -3.231 0.755 -0.220", "O -4.300 -1.711 0.026", "O 2.302 -2.133 -2.557", "H -1.361 2.827 0.559", "H -0.876 3.496 2.139", "H 0.112 3.833 0.698", "H 0.104 -0.713 2.524", "H -1.397 -0.046 1.819", "H -0.817 0.537 3.404", "H 1.905 2.284 3.444", "H 2.695 2.636 1.885", "H 2.698 0.970 2.534", "H 0.664 -2.278 0.213", "H 0.553 2.682 -1.892", "H 2.186 0.937 -2.407", "H 2.731 2.677 -0.778", "H 0.120 0.341 -0.476", "H -3.172 -2.376 -0.720", "H 0.700 -2.488 -2.529", "H 2.866 -2.146 0.738", "H 2.454 -1.938 -0.765", "H 1.602 0.017 0.119", "H -2.428 0.357 -0.632", "H -3.621 1.314 -0.909", "H -5.141 -1.804 -0.448", "H -4.057 -0.748 -0.038", "H 2.497 -1.306 -3.029", "H 2.846 -2.812 -2.989"], "saddle 1": ["C -2.058 -1.834 0.158", "Si -1.259 -0.175 -0.152", "C -2.350 1.334 0.013", "C 0.293 -0.109 -1.195", "N -2.383 -0.426 -2.402", "Si -2.095 0.748 -3.675", "O -0.656 1.438 3.417", "P 0.307 1.044 2.247", "O 1.610 0.517 2.887", "O 0.558 2.293 1.385", "O -0.412 -0.062 1.483", "O 0.853 -2.658 1.883", "O 3.561 0.154 1.316", "O 2.593 2.319 -0.033", "O 3.046 -2.237 0.315", "H -3.114 -1.828 -0.152", "H -2.017 -2.098 1.225", "H -1.544 -2.626 -0.412", "H -2.520 1.575 1.074", "H -3.331 1.177 -0.457", "H -1.883 2.210 -0.462", "H 0.394 0.875 -1.681", "H 0.281 -0.876 -1.983", "H 1.186 -0.269 -0.575", "H -2.111 -1.376 -2.667", "H -3.060 0.629 -4.800", "H -0.727 0.523 -4.193", "H -2.211 2.106 -3.099", "H -0.342 2.140 4.016", "H 0.371 -1.810 1.845", "H 1.420 2.319 0.748", "H 0.219 -3.314 1.554", "H -3.361 -0.475 -2.107", "H 2.758 -2.173 -0.608", "H 3.436 -0.753 0.900", "H 2.435 0.359 2.270", "H 3.079 1.530 0.317", "H 2.367 2.101 -0.952", "H 4.440 0.160 1.725", "H 2.225 -2.453 0.828"], "the products' complex": ["C 3.745 -0.542 -0.657", "Si 2.488 0.536 0.185", "C 3.127 1.343 1.728", "C 1.726 1.768 -0.978", "N -1.899 1.551 -0.695", "Si -3.652 1.068 -0.555", "O -0.592 -0.832 -0.966", "P 0.156 -1.444 0.179", "O 0.890 -2.765 -0.210", "O -0.756 -1.821 1.392", "O 1.251 -0.500 0.750", "O -0.438 -4.330 -1.752", "O -0.870 2.476 1.791", "O -2.332 -2.454 -2.317", "O -1.775 0.080 2.776", "H 3.306 -1.049 -1.532", "H 4.595 0.068 -1.007", "H 4.133 -1.311 0.030", "H 3.946 2.039 1.483", "H 3.513 0.596 2.441", "H 2.328 1.918 2.225", "H 1.269 1.276 -1.850", "H 0.954 2.365 -0.468", "H 2.504 2.459 -1.343", "H -1.527 1.989 0.179", "H -4.391 2.280 -0.156", "H -4.042 0.579 -1.890", "H -3.687 0.013 0.471", "H -1.500 -0.011 3.702", "H -1.308 0.693 -0.862", "H -1.426 0.957 2.483", "H -1.166 -1.046 1.927", "H -1.191 -3.748 -2.036", "H 0.046 -4.543 -2.566", "H 0.381 -3.402 -0.836", "H -1.717 2.209 -1.464", "H -1.788 -1.794 -1.823", "H -3.141 -2.558 -1.793", "H -1.253 3.272 2.192", "H 0.092 2.611 1.824"]}, "run_times": ["search by a learned potential (OrbMol-v2) plus a model of solvation (40 atoms): 929 s on 32 vCPUs (Intel Xeon).", "convergence of saddles, with the descents to their ends, by B3LYP-D4 in C-PCM water, in PySCF, 3 runs (40 atoms): 1,827 to 4,031 s each on 16 vCPUs (AMD EPYC, Intel Xeon).", "relaxation of the lowest candidates by B3LYP-D4 in C-PCM water, in PySCF, 2 runs (40 atoms): 1,046 to 1,246 s each on 16 vCPUs (AMD EPYC, Intel Xeon).", "vibrations by B3LYP-D4 in C-PCM water, in PySCF, 6 runs (40 atoms): 775 to 1,267 s each on 32 vCPUs (AMD EPYC, Intel Xeon).", "def2-TZVPD single points in PySCF, in four functionals in SMD water, and in ωB97M-V also in C-PCM and a vacuum, 5 runs (40 atoms): 1,414 to 1,727 s each on 8 vCPUs (AMD EPYC).", "search by a learned potential (OrbMol-v2) plus a model of solvation, 4 runs (19 to 21 atoms): 38 to 1,065 s each on 16 vCPUs (AMD EPYC, Intel Xeon).", "relaxation of the lowest candidates by B3LYP-D4 in C-PCM water, in PySCF, 3 runs (7 to 19 atoms): 19 to 205 s each on 4 vCPUs (AMD EPYC).", "vibrations by B3LYP-D4 in C-PCM water, in PySCF, 4 runs (19 to 21 atoms): 231 to 511 s each on 16 vCPUs (AMD EPYC, Intel Xeon).", "relaxation of the lowest candidates by B3LYP-D4 in C-PCM water, in PySCF, 3 runs (20 to 21 atoms): 169 to 338 s each on 8 vCPUs (AMD EPYC, Intel Xeon).", "def2-TZVPD single points in PySCF, in four functionals in SMD water, and in ωB97M-V also in C-PCM and a vacuum, 6 runs (7 to 21 atoms): 45 to 501 s each on 4 vCPUs (AMD EPYC, Intel Xeon).", "search by a learned potential (OrbMol-v2) plus a model of solvation, 2 runs (7 to 8 atoms): 22 to 161 s each on 4 vCPUs (AMD EPYC).", "vibrations by B3LYP-D4 in C-PCM water, in PySCF, 2 runs (7 to 8 atoms): 32 to 79 s each on 4 vCPUs (AMD EPYC)."]}